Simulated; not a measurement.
{"formula": "Mg2Pd5GaSi2", "space_group": "P4/mbm", "property": "relaxed structure and formation energy", "method": {"name": "r²SCAN", "program": "dft", "known_error": "On alloys and other crystals with few anions or none in our tests, it missed measured formation enthalpies by 0.05 eV per atom and volumes by 1.5% on average. Its competing phases and elements may have used any of our builds. Put on one zero, their energies agreed within 0.13 meV per atom in nine of ten, but about one magnetic run in fifty ended in another state."}, "notes": ["A learned potential took the relaxation's first steps, and DFT finished it. No distortion of lower symmetry was looked for, except any that an order of spins or orbitals brings, so the crystal may be unstable against one.", "The hull is built from a list of measured and predicted phases of these elements, in the same method. Most of those were relaxed by a learned potential and then loosely by DFT, which in a few left the potential's cell as it was.", "In our tests the cohesive energies of 22 transition metals missed by 0.4 eV per atom on average, and a compound carries its elements' errors in proportion.", "The states at the Fermi level are averaged over about 0.1 eV.", "A label such as Pd1 counts that element's sites, in the structure's order.", "Our list of phases has no other structure of this formula, so none was compared."], "structure": {"cell": {"a": 9.615, "c": 3.364}, "sites": [["Mg", "4g", 0.1705, 0.6705, 0], ["Pd", "2c", 0, 0.5, 0.5], ["Pd", "8j", 0.072, 0.2024, 0.5], ["Ga", "2a", 0, 0, 0], ["Si", "4g", 0.3703, 0.8703, 0]], "relaxed_in": "r²SCAN", "before_relaxation": {"source": "a calculated one from the Alexandria database", "space_group": "P4/mbm", "cell": {"a": 9.726, "c": 3.371}, "sites": [["Mg", "4g", 0.1707, 0.6707, 0], ["Pd", "2c", 0, 0.5, 0.5], ["Pd", "8j", 0.0713, 0.2022, 0.5], ["Ga", "2a", 0, 0, 0], ["Si", "4g", 0.3707, 0.8707, 0]]}}, "values": {"formation_energy_eV_per_atom": -0.612, "energy_above_hull_meV_per_atom": 69, "cohesive_energy_eV_per_atom": 4.22, "band_gap_eV": 0.0, "states_at_fermi_level_per_eV_per_atom": 0.31, "unenhanced_sommerfeld_coefficient_mJ_per_K2_per_mol_of_atoms": 0.74, "density_g_per_cm3": 7.55, "volume_Å3_per_atom": 15.55, "magnetic_order": "none", "dimensions_of_bonding": 3, "is_polar": false, "nearest_neighbours_Å": {"Pd–Si": 2.4, "Pd–Ga": 2.66, "Mg–Si": 2.72}, "neighbours": {"Mg": "3 Si (1 at 2.72 and 2 at 2.91 Å), 10 Pd (2 at 2.86, 4 at 3.01 and 4 at 3.12 Å) and 2 Mg at 3.36 Å", "Pd1": "4 Si at 2.44 Å, 4 Mg at 2.86 Å and 4 Pd at 2.94 Å", "Pd2": "2 Si at 2.40 Å (89° apart), 2 Ga at 2.66 Å, 4 Pd (2 at 2.92, 1 at 2.94 and 1 at 3.07 Å) and 4 Mg (2 at 3.01 and 2 at 3.12 Å)", "Ga": "8 Pd at 2.66 Å [cube]", "Si": "6 Pd (4 at 2.40 and 2 at 2.44 Å) and 3 Mg (1 at 2.72 and 2 at 2.91 Å)"}, "shortest_distances_of_other_pairs_Å": {"Ga–Ga": 3.36, "Si–Si": 3.36, "Mg–Ga": 3.57, "Ga–Si": 3.77}, "lowest_mixture_of_other_formulas": [{"formula": "MgPd2Si", "space_group": "Cmcm", "share_of_atoms": 0.8, "formation_energy_eV_per_atom": -0.687, "structure_is_from": "OQMD"}, {"formula": "PdGa", "space_group": "P2_13", "share_of_atoms": 0.2, "formation_energy_eV_per_atom": -0.656, "structure_is_from": "the Materials Project"}], "energy_above_that_mixture_meV_per_atom": 69}, "notes_on_the_results": {"notes": ["The formation energy is relative to hcp Mg, fcc Pd (ferromagnetic in r²SCAN, unlike the real metal; the moments lower that metal by about 10 meV per Pd atom), α-Ga and diamond Si.", "No lower state came from starting with parallel spins."]}, "run_times": {"relaxation_and_ground_state": ["The learned potential PET-MAD, first guess at the structure, which DFT may not use (20 atoms): 13 s on 4 vCPUs (AMD EPYC).", "r²SCAN single point, 4 runs (20 atoms): from 29 s (108 k-points, light settings) to 58 s (108 k-points, spin-polarised, light settings) on 4 vCPUs (Intel Xeon), summing to 2.8 min.", "r²SCAN single point (20 atoms, 288 k-points): 14 s on 16 vCPUs (Intel Xeon).", "r²SCAN relaxation, 2 runs (20 atoms): 17 s (112 k-points, 7 steps) and 33 s (288 k-points, 4 steps) on 16 vCPUs (Intel Xeon).", "r²SCAN single point with band energies (20 atoms, 144 k-points, bands at 102 k-points): 22 s on 16 vCPUs (Intel Xeon).", "Together these used 35 vCPU-minutes."]}}